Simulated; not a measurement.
{"material": "monolayer InSe on W(111)", "family": "contacts to monolayer semiconductors", "design": {"channel": "InSe", "contact": "W", "face": "(111)"}, "system": "monolayer InSe on W(111)", "channel": "InSe", "contact": "W", "contact_structure": "bcc", "contact_face": "(111)", "method": "One unstrained sheet on a slab of the contact, relaxed in r²SCAN+rVV10 by our DFT code, with 0.1 eV of Gaussian smearing, from a structure that the learned potential PET-MAD had chosen and relaxed. The free sheet's HSE06 band edges, with spin–orbit shifts from r²SCAN in VASP, are placed by the electrostatic potential at the sheet's innermost atoms. The values are the cells' weighted mean.", "check_against_measurements": {"summary": "Against published spectra of 18 monolayers on clean conductors (such as those of Bruix et al.), hole barriers were 0.20 eV off (root mean square, and 0.64 at worst), and the change from one channel to another 0.13 eV off, while three monolayer transistors' electron barriers (Xing et al. and Liu et al.) were 0.16 to 0.63 eV under the calculated ones. The change from one contact to another is much less sure: in those spectra it was 0.23 eV off, no better than predicting no change (0.20), and in devices, mostly of thicker flakes that were calculated as one sheet, it was 0.34 eV off against 0.42, a gain that rests on one laboratory's series, with only 5 of 14 large calculated changes measured at half their size or more. One more measured contact gave no result, as its relaxation didn't settle. A later comparison, with one spectrum each of MoSSe, WSSe, PtTe₂, phosphorene, arsenene and PbI₂ (such as that of Sakano et al.), was worse: their hole barriers were 0.38 eV off (0.73 for phosphorene), and a change of channel 0.41 eV, against 0.73 for predicting none. Beyond those, only the dichalcogenides of Mo and W, PtSe₂, InSe and GaSe were compared. The other properties, the metallic compounds and most of the other contacts weren't.", "properties": {"electron barrier": {"bar": "missed, with an error of 0.23 eV in a change of contact in spectra, against 0.20 for predicting no change, though it met the bar in devices and, over all the spectra, for a change of channel", "least_change_taken_as_resolved": "0.45 eV"}, "hole barrier": {"bar": "missed, with an error of 0.23 eV in a change of contact in spectra, against 0.20 for predicting no change, though it met the bar in devices and, over all the spectra, for a change of channel", "least_change_taken_as_resolved": "0.45 eV"}}, "failed": {"a barrier's change between two contacts, against spectra": "an error in a change of 0.23 eV, against a bar of 0.40 and 0.20 for predicting no change, though it beat that against devices"}}, "limits": "This is an ideal, clean and static contact to an undoped sheet, unlike a metal that is evaporated straight onto one. The free sheet's edges are moved rigidly, which leaves out the contact's screening of the gap and the mixing of their states. Barriers read from transistors can be far lower. Only pure Fe, Co and Ni have spin, and no charge density wave is looked for, though a contact's free top layer can relax into one. The sheet can shift one thin slab's work function by up to about 0.3 eV.", "caution": "Some of these results are doubtful; see the notes after them.", "definitions": "The electron barrier is the sheet's conduction edge less the Fermi level, and the hole barrier the Fermi level less its valence edge. The spacing is between the two facing planes of atoms. The work of separation parts the two without letting either relax.", "free_sheet": {"structure": "GaSe type", "lattice_A": [4.007, 4.007], "ionisation_energy_eV": 6.473, "electron_affinity_eV": 4.061}, "values": {"electron_barrier_eV": 0.949, "hole_barrier_eV": 1.463, "work_function_of_slab_underside_eV": 4.222, "vacuum_level_change_on_adding_sheet_eV": 0.943, "rigid_work_of_separation_J_per_m2": 3.609, "spacing_between_outer_planes_A": 1.695}, "cells": [{"contact_thickness": "9 planes", "contact_strains": [0.0163, 0.0163], "area_A2": 125.15, "weight": 0.5, "values": {"electron_barrier_eV": 0.926, "hole_barrier_eV": 1.486, "work_function_of_slab_underside_eV": 4.158, "vacuum_level_change_on_adding_sheet_eV": 0.985, "rigid_work_of_separation_J_per_m2": 3.205, "spacing_between_outer_planes_A": 1.869}, "largest_force_eV_per_A": 0.024, "structure_from_learned_potential": {"cell_A": [[12.021, 0.0, 0.0], [-6.011, 10.411, 0.0], [0.0, 0.0, 28.798]], "symbols": ["In", "In", "Se", "Se", "In", "In", "Se", "Se", "In", "In", "Se", "Se", "In", "In", "Se", "Se", "In", "In", "Se", "Se", "In", "In", "Se", "Se", "In", "In", "Se", "Se", "In", "In", "Se", "Se", "In", "In", "Se", "Se", "W", "W", "W", "W", "W", "W", "W", "W", "W", "W", "W", "W", "W", "W", "W", "W", "W", "W", "W", "W", "W", "W", "W", "W", "W", "W", "W", "W", "W", "W", "W", "W", "W", "W", "W", "W", "W", "W", "W", "W", "W", "W", "W", "W", "W", "W", "W", "W", "W", "W", "W", "W", "W", "W", "W", "W", "W", "W", "W", "W", "W", "W", "W"], "positions_A": [[7.282, 1.532, 20.05], [8.972, 1.604, 17.764], [7.181, 3.96, 21.131], [7.131, 4.612, 15.372], [5.306, 5.102, 19.652], [4.559, 5.472, 16.842], [5.34, 7.27, 21.246], [5.15, 8.298, 15.505], [3.228, 8.528, 20.294], [3.386, 9.219, 17.525], [3.31, 10.902, 21.482], [4.495, 11.925, 15.274], [11.16, 1.675, 19.897], [12.621, 2.181, 17.213], [11.239, 3.935, 21.351], [11.878, 4.655, 16.18], [9.27, 5.115, 20.005], [9.274, 4.474, 17.226], [9.201, 7.394, 21.373], [9.537, 7.115, 16.313], [7.256, 8.56, 20.023], [7.388, 8.448, 17.18], [7.321, 10.972, 21.002], [8.002, 10.502, 15.5], [15.323, 1.669, 19.575], [16.42, 1.018, 16.93], [15.366, 3.899, 21.008], [15.182, 3.415, 15.445], [13.226, 5.261, 20.287], [13.81, 5.851, 17.608], [13.331, 7.443, 21.798], [13.352, 8.08, 16.192], [11.378, 8.494, 20.368], [11.229, 8.804, 17.607], [11.161, 10.972, 21.241], [12.99, 11.538, 15.43], [-0.043, -0.056, 13.86], [4.285, 1.474, 13.957], [0.878, 4.446, 13.876], [-2.516, 7.447, 13.822], [8.534, 2.886, 13.936], [5.164, 5.975, 13.932], [1.656, 8.991, 13.854], [4.252, 8.42, 13.043], [-3.413, 9.92, 13.053], [-0.831, 2.516, 13.043], [7.755, 5.477, 13.066], [6.837, 1.018, 12.98], [3.481, 3.98, 13.027], [0.011, 6.928, 13.046], [2.576, 6.445, 12.214], [6.869, 7.932, 12.214], [9.445, 0.496, 12.214], [6.011, 3.47, 12.214], [-0.859, 9.419, 12.214], [1.717, 1.983, 12.214], [-1.717, 4.958, 12.214], [0.859, 4.462, 11.28], [5.152, 5.949, 11.28], [1.717, 8.924, 11.28], [4.293, 1.487, 11.28], [-2.576, 7.436, 11.28], [0.0, 0.0, 11.28], [8.587, 2.974, 11.28], [-0.859, 2.479, 10.36], [3.435, 3.966, 10.36], [0.0, 6.941, 10.36], [-3.435, 9.915, 10.36], [7.728, 5.453, 10.36], [4.293, 8.428, 10.36], [6.869, 0.992, 10.36], [9.445, 0.496, 9.47], [1.717, 1.983, 9.47], [-1.717, 4.958, 9.47], [6.869, 7.932, 9.47], [6.011, 3.47, 9.47], [2.576, 6.445, 9.47], [-0.859, 9.419, 9.47], [1.717, 8.924, 8.486], [0.0, 0.0, 8.486], [8.587, 2.974, 8.486], [5.152, 5.949, 8.486], [4.293, 1.487, 8.486], [0.859, 4.462, 8.486], [-2.576, 7.436, 8.486], [0.0, 6.941, 7.717], [4.293, 8.428, 7.717], [6.869, 0.992, 7.717], [3.435, 3.966, 7.717], [-3.435, 9.915, 7.717], [-0.859, 2.479, 7.717], [7.728, 5.453, 7.717], [-1.717, 4.958, 7.0], [2.576, 6.445, 7.0], [-0.859, 9.419, 7.0], [1.717, 1.983, 7.0], [6.869, 7.932, 7.0], [9.445, 0.496, 7.0], [6.011, 3.47, 7.0]]}, "structure_after_dft": {"cell_A": [[12.021, 0.0, 0.0], [-6.011, 10.411, 0.0], [0.0, 0.0, 28.798]], "symbols": ["In", "In", "Se", "Se", "In", "In", "Se", "Se", "In", "In", "Se", "Se", "In", "In", "Se", "Se", "In", "In", "Se", "Se", "In", "In", "Se", "Se", "In", "In", "Se", "Se", "In", "In", "Se", "Se", "In", "In", "Se", "Se", "W", "W", "W", "W", "W", "W", "W", "W", "W", "W", "W", "W", "W", "W", "W", "W", "W", "W", "W", "W", "W", "W", "W", "W", "W", "W", "W", "W", "W", "W", "W", "W", "W", "W", "W", "W", "W", "W", "W", "W", "W", "W", "W", "W", "W", "W", "W", "W", "W", "W", "W", "W", "W", "W", "W", "W", "W", "W", "W", "W", "W", "W", "W"], "positions_A": [[7.462, 1.754, 20.037], [9.044, 1.857, 17.62], [7.472, 4.146, 21.208], [7.337, 4.849, 15.478], [5.616, 5.31, 19.747], [4.867, 5.64, 16.989], [5.593, 7.53, 21.249], [5.226, 8.339, 15.55], [3.467, 8.716, 20.247], [3.544, 9.455, 17.518], [3.511, 11.114, 21.398], [4.779, 12.083, 15.381], [11.303, 1.893, 19.778], [12.856, 2.461, 17.228], [11.493, 4.13, 21.279], [12.0, 4.873, 16.177], [9.51, 5.393, 20.075], [9.456, 4.766, 17.337], [9.408, 7.69, 21.363], [9.728, 7.428, 16.338], [7.467, 8.816, 19.974], [7.554, 8.754, 17.111], [7.491, 11.236, 20.911], [8.144, 10.786, 15.431], [15.532, 1.982, 19.6], [16.559, 1.286, 17.002], [15.601, 4.174, 21.057], [15.575, 3.615, 15.493], [13.46, 5.474, 20.202], [14.082, 5.941, 17.522], [13.552, 7.651, 21.72], [13.536, 8.21, 16.239], [11.598, 8.732, 20.325], [11.439, 9.094, 17.581], [11.356, 11.2, 21.239], [13.014, 11.719, 15.457], [-0.023, -0.011, 13.829], [4.296, 1.497, 13.898], [0.872, 4.51, 13.842], [-2.534, 7.431, 13.824], [8.516, 2.957, 13.886], [5.163, 5.927, 13.902], [1.665, 8.972, 13.828], [4.276, 8.414, 13.079], [-3.416, 9.902, 13.054], [-0.866, 2.515, 13.046], [7.731, 5.452, 13.056], [6.848, 1.002, 13.01], [3.455, 3.963, 13.032], [0.004, 6.94, 13.049], [2.576, 6.445, 12.217], [6.869, 7.932, 12.217], [9.445, 0.496, 12.217], [6.011, 3.47, 12.217], [-0.859, 9.419, 12.217], [1.717, 1.983, 12.217], [-1.717, 4.958, 12.217], [0.859, 4.462, 11.273], [5.152, 5.949, 11.273], [1.717, 8.924, 11.273], [4.293, 1.487, 11.273], [-2.576, 7.436, 11.273], [0.0, 0.0, 11.273], [8.587, 2.974, 11.273], [-0.859, 2.479, 10.34], [3.435, 3.966, 10.34], [0.0, 6.941, 10.34], [-3.435, 9.915, 10.34], [7.728, 5.453, 10.34], [4.293, 8.428, 10.34], [6.869, 0.992, 10.34], [9.445, 0.496, 9.492], [1.717, 1.983, 9.492], [-1.717, 4.958, 9.492], [6.869, 7.932, 9.492], [6.011, 3.47, 9.492], [2.576, 6.445, 9.492], [-0.859, 9.419, 9.492], [1.717, 8.924, 8.434], [0.0, 0.0, 8.434], [8.587, 2.974, 8.434], [5.152, 5.949, 8.434], [4.293, 1.487, 8.434], [0.859, 4.462, 8.434], [-2.576, 7.436, 8.434], [0.0, 6.941, 7.734], [4.293, 8.428, 7.734], [6.869, 0.992, 7.734], [3.435, 3.966, 7.734], [-3.435, 9.915, 7.734], [-0.859, 2.479, 7.734], [7.728, 5.453, 7.734], [-1.717, 4.958, 7.035], [2.576, 6.445, 7.035], [-0.859, 9.419, 7.035], [1.717, 1.983, 7.035], [6.869, 7.932, 7.035], [9.445, 0.496, 7.035], [6.011, 3.47, 7.035]]}}, {"contact_thickness": "10 planes", "contact_strains": [0.0163, 0.0163], "area_A2": 125.15, "weight": 0.5, "values": {"electron_barrier_eV": 0.973, "hole_barrier_eV": 1.439, "work_function_of_slab_underside_eV": 4.285, "vacuum_level_change_on_adding_sheet_eV": 0.901, "rigid_work_of_separation_J_per_m2": 4.012, "spacing_between_outer_planes_A": 1.521}, "largest_force_eV_per_A": 0.011, "structure_from_learned_potential": {"cell_A": [[12.021, 0.0, 0.0], [-6.011, 10.411, 0.0], [0.0, 0.0, 29.402]], "symbols": ["In", "In", "Se", "Se", "In", "In", "Se", "Se", "In", "In", "Se", "Se", "In", "In", "Se", "Se", "In", "In", "Se", "Se", "In", "In", "Se", "Se", "In", "In", "Se", "Se", "In", "In", "Se", "Se", "In", "In", "Se", "Se", "W", "W", "W", "W", "W", "W", "W", "W", "W", "W", "W", "W", "W", "W", "W", "W", "W", "W", "W", "W", "W", "W", "W", "W", "W", "W", "W", "W", "W", "W", "W", "W", "W", "W", "W", "W", "W", "W", "W", "W", "W", "W", "W", "W", "W", "W", "W", "W", "W", "W", "W", "W", "W", "W", "W", "W", "W", "W", "W", "W", "W", "W", "W", "W", "W", "W", "W", "W", "W", "W"], "positions_A": [[6.528, 5.462, 20.496], [6.368, 6.064, 17.594], [6.591, 7.587, 22.161], [7.439, 8.543, 15.646], [4.553, 8.818, 20.956], [5.418, 9.088, 18.248], [4.627, 11.18, 22.186], [4.355, 11.911, 16.166], [2.641, 12.201, 20.714], [2.645, 10.828, 18.228], [2.532, 14.621, 21.736], [2.678, 15.537, 16.323], [10.637, 5.51, 20.785], [10.406, 6.461, 18.122], [10.599, 7.637, 22.402], [11.585, 8.181, 16.174], [8.648, 8.919, 21.189], [8.412, 8.662, 18.417], [8.652, 11.351, 22.231], [9.14, 11.128, 17.048], [6.597, 12.258, 20.788], [6.593, 11.935, 17.939], [6.541, 14.596, 22.029], [6.208, 14.651, 17.186], [14.7, 5.298, 20.95], [14.281, 5.551, 18.195], [14.589, 7.628, 22.21], [15.833, 7.857, 16.266], [12.507, 8.784, 20.965], [13.446, 8.245, 18.323], [12.695, 11.141, 22.206], [12.89, 12.107, 16.408], [10.749, 12.414, 21.04], [10.917, 12.747, 18.226], [10.78, 14.742, 22.206], [9.971, 14.676, 16.466], [-0.056, 0.018, 14.734], [4.273, 1.481, 14.794], [0.861, 4.44, 14.763], [-2.523, 7.346, 14.714], [8.569, 2.973, 14.782], [5.106, 5.968, 14.825], [1.743, 8.898, 14.757], [4.303, 8.454, 13.884], [-3.359, 9.985, 13.92], [-0.848, 2.541, 13.92], [7.668, 5.417, 13.943], [6.86, 0.957, 13.931], [3.442, 3.958, 13.952], [0.049, 6.892, 13.948], [2.576, 6.445, 13.107], [6.869, 7.932, 13.107], [9.445, 0.496, 13.107], [6.011, 3.47, 13.107], [-0.859, 9.419, 13.107], [1.717, 1.983, 13.107], [-1.717, 4.958, 13.107], [0.859, 4.462, 12.199], [5.152, 5.949, 12.199], [1.717, 8.924, 12.199], [4.293, 1.487, 12.199], [-2.576, 7.436, 12.199], [0.0, 0.0, 12.199], [8.587, 2.974, 12.199], [-0.859, 2.479, 11.256], [3.435, 3.966, 11.256], [0.0, 6.941, 11.256], [-3.435, 9.915, 11.256], [7.728, 5.453, 11.256], [4.293, 8.428, 11.256], [6.869, 0.992, 11.256], [9.445, 0.496, 10.375], [1.717, 1.983, 10.375], [-1.717, 4.958, 10.375], [6.869, 7.932, 10.375], [6.011, 3.47, 10.375], [2.576, 6.445, 10.375], [-0.859, 9.419, 10.375], [1.717, 8.924, 9.457], [0.0, 0.0, 9.457], [8.587, 2.974, 9.457], [5.152, 5.949, 9.457], [4.293, 1.487, 9.457], [0.859, 4.462, 9.457], [-2.576, 7.436, 9.457], [0.0, 6.941, 8.475], [4.293, 8.428, 8.475], [6.869, 0.992, 8.475], [3.435, 3.966, 8.475], [-3.435, 9.915, 8.475], [-0.859, 2.479, 8.475], [7.728, 5.453, 8.475], [-1.717, 4.958, 7.714], [2.576, 6.445, 7.714], [-0.859, 9.419, 7.714], [1.717, 1.983, 7.714], [6.869, 7.932, 7.714], [9.445, 0.496, 7.714], [6.011, 3.47, 7.714], [8.587, 2.974, 7.0], [0.859, 4.462, 7.0], [-2.576, 7.436, 7.0], [12.021, 0.0, 7.0], [5.152, 5.949, 7.0], [1.717, 8.924, 7.0], [4.293, 1.487, 7.0]]}, "structure_after_dft": {"cell_A": [[12.021, 0.0, 0.0], [-6.011, 10.411, 0.0], [0.0, 0.0, 29.402]], "symbols": ["In", "In", "Se", "Se", "In", "In", "Se", "Se", "In", "In", "Se", "Se", "In", "In", "Se", "Se", "In", "In", "Se", "Se", "In", "In", "Se", "Se", "In", "In", "Se", "Se", "In", "In", "Se", "Se", "In", "In", "Se", "Se", "W", "W", "W", "W", "W", "W", "W", "W", "W", "W", "W", "W", "W", "W", "W", "W", "W", "W", "W", "W", "W", "W", "W", "W", "W", "W", "W", "W", "W", "W", "W", "W", "W", "W", "W", "W", "W", "W", "W", "W", "W", "W", "W", "W", "W", "W", "W", "W", "W", "W", "W", "W", "W", "W", "W", "W", "W", "W", "W", "W", "W", "W", "W", "W", "W", "W", "W", "W", "W", "W"], "positions_A": [[6.494, 5.576, 20.358], [6.427, 5.866, 17.424], [6.47, 7.67, 22.051], [7.377, 8.5, 15.629], [4.468, 8.935, 20.82], [5.471, 9.084, 18.176], [4.597, 11.309, 21.942], [3.892, 11.471, 15.734], [2.601, 12.261, 20.493], [2.223, 10.852, 18.046], [2.414, 14.628, 21.618], [2.851, 15.598, 16.289], [10.595, 5.501, 20.847], [10.472, 6.668, 18.286], [10.509, 7.647, 22.499], [11.428, 8.614, 15.783], [8.61, 9.013, 21.259], [8.428, 8.634, 18.513], [8.552, 11.436, 22.286], [9.282, 11.006, 17.093], [6.668, 12.308, 20.542], [6.706, 11.742, 17.666], [6.511, 14.56, 22.008], [5.928, 14.302, 17.122], [14.506, 5.377, 20.782], [13.773, 5.621, 18.073], [14.463, 7.743, 21.984], [15.821, 7.834, 16.331], [12.255, 8.868, 20.929], [12.947, 8.353, 18.203], [12.665, 11.24, 22.07], [12.661, 12.422, 16.386], [10.627, 12.528, 21.146], [10.646, 12.952, 18.308], [10.645, 14.955, 22.037], [9.62, 14.758, 16.458], [0.002, 0.048, 14.788], [4.326, 1.53, 14.813], [0.897, 4.442, 14.839], [-2.533, 7.341, 14.726], [8.552, 3.045, 14.764], [5.074, 5.95, 14.854], [1.791, 8.852, 14.764], [4.301, 8.395, 13.919], [-3.375, 10.014, 13.972], [-0.815, 2.576, 13.981], [7.628, 5.427, 13.978], [6.839, 0.997, 13.96], [3.448, 3.951, 13.954], [0.062, 6.846, 13.973], [2.576, 6.445, 13.171], [6.869, 7.932, 13.171], [9.445, 0.496, 13.171], [6.011, 3.47, 13.171], [-0.859, 9.419, 13.171], [1.717, 1.983, 13.171], [-1.717, 4.958, 13.171], [0.859, 4.462, 12.224], [5.152, 5.949, 12.224], [1.717, 8.924, 12.224], [4.293, 1.487, 12.224], [-2.576, 7.436, 12.224], [0.0, 0.0, 12.224], [8.587, 2.974, 12.224], [-0.859, 2.479, 11.313], [3.435, 3.966, 11.313], [0.0, 6.941, 11.313], [-3.435, 9.915, 11.313], [7.728, 5.453, 11.313], [4.293, 8.428, 11.313], [6.869, 0.992, 11.313], [9.445, 0.496, 10.385], [1.717, 1.983, 10.385], [-1.717, 4.958, 10.385], [6.869, 7.932, 10.385], [6.011, 3.47, 10.385], [2.576, 6.445, 10.385], [-0.859, 9.419, 10.385], [1.717, 8.924, 9.54], [0.0, 0.0, 9.54], [8.587, 2.974, 9.54], [5.152, 5.949, 9.54], [4.293, 1.487, 9.54], [0.859, 4.462, 9.54], [-2.576, 7.436, 9.54], [0.0, 6.941, 8.456], [4.293, 8.428, 8.456], [6.869, 0.992, 8.456], [3.435, 3.966, 8.456], [-3.435, 9.915, 8.456], [-0.859, 2.479, 8.456], [7.728, 5.453, 8.456], [-1.717, 4.958, 7.786], [2.576, 6.445, 7.786], [-0.859, 9.419, 7.786], [1.717, 1.983, 7.786], [6.869, 7.932, 7.786], [9.445, 0.496, 7.786], [6.011, 3.47, 7.786], [8.587, 2.974, 7.083], [0.859, 4.462, 7.083], [-2.576, 7.436, 7.083], [12.021, 0.0, 7.083], [5.152, 5.949, 7.083], [1.717, 8.924, 7.083], [4.293, 1.487, 7.083]]}}], "notes_on_the_results": {"notes": ["in the first cell, the atoms of the sheet's lowest plane lie from 1.52 to 2.48 Å over the contact's top plane, and the barriers are means over places that differ by up to 0.44 eV", "in the second cell, the atoms of the sheet's lowest plane lie from 0.84 to 2.33 Å over the contact's top plane, and the barriers are means over places that differ by up to 0.44 eV", "a bond in the sheet has changed by over 10%, so the barriers only say where the free sheet's edges would lie"]}, "run_times": ["starting structure from the learned potential PET-MAD, 2 runs (99 to 106 atoms): 106 to 143 s each on 16 vCPUs (AMD EPYC).", "r²SCAN+rVV10 relaxation in our DFT code, 2 runs (99 to 106 atoms): 1,039 to 1,565 s each on 60 vCPUs (AMD EPYC, Intel Xeon).", "r²SCAN+rVV10 single point in our DFT code, 2 runs (99 to 106 atoms): 135 to 214 s each on 60 vCPUs (Intel Xeon).", "r²SCAN+rVV10 single points on the whole and its two parts in our DFT code, 2 runs (99 to 106 atoms): 162 to 180 s each on 60 vCPUs (AMD EPYC, Intel Xeon)."]}